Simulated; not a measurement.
{"formula": "Ag3Zn13", "space_group": "Amm2", "property": "Bader charges", "method": {"name": "r²SCAN, with Bader's analysis of the density", "program": "our DFT code", "known_error": "In our tests on over 100 crystals, our DFT code's and VASP's mean charges of an element differed by 0.01 e in the median, and by about 0.3 e at most, in perchlorates, where our DFT code's match a calculation with all the electrons."}, "notes": ["Sites are numbered by element in the order of the structure's list, and are given only where an element's atoms differ by 0.05 e or more.", "A Bader charge is not an oxidation state: in a salt it's usually smaller, and in an alloy it also counts how the atoms share the space.", "Our own script averages the atoms' charges, and gives any maximum of the density on a bond between two like atoms of a non-metal or metalloid to those atoms.", "Electrons between the atoms, as in an electride, count as an atom's unless the density has a maximum there."], "values": {"mean_charges_e": {"Ag": -0.33, "Zn": 0.08}, "charges_of_unlike_sites_e": {"Zn1": 0.06, "Zn2": 0.07, "Zn3": 0.05, "Zn4": 0.05, "Zn5": 0.12, "Zn6": 0.05, "Zn7": 0.09}, "mean_basin_volumes_Å3": {"Ag": 17.6, "Zn": 14.1}}, "structure": {"cell": {"a": 7.656, "b": 7.848, "c": 7.852}, "sites": [["Ag", "2a", 0, 0, 0], ["Ag", "4c", 0.2566, 0, 0.2629], ["Zn", "2a", 0, 0, 0.5112], ["Zn", "2b", 0.5, 0, 0.5159], ["Zn", "2b", 0.5, 0, 1.0048], ["Zn", "4c", 0.2526, 0, 0.7564], ["Zn", "4d", 0, 0.2498, 0.2554], ["Zn", "4e", 0.5, 0.2446, 0.7607], ["Zn", "8f", 0.2535, 0.2497, 0.5101]], "relaxed_in": "r²SCAN", "starting_structure": "a calculated one from the Alexandria database"}, "ground_state": {"method": "r²SCAN", "program": "our DFT code", "energy_above_hull_meV_per_atom": 48, "magnetic_order": "none"}, "run_times": {"this_property": ["Our DFT code, r²SCAN single point with Bader charges (16 atoms, 392 k-points): 23 s on 16 vCPUs (AMD EPYC)."]}}